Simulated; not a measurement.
{"formula": "Ti3GeC2", "space_group": "P6_3/mmc", "property": "the elastic constants, and the bulk, shear and Young's moduli", "method": {"name": "small strains, starting from the crystal as relaxed in BEEF-vdW", "program": "VASP 6.6.1", "run_in": "BEEF-vdW", "as_run": ["VASP strained the relaxed crystal, in BEEF-vdW."], "in_general": "The cell is strained slightly along each independent direction, its atoms are relaxed, and the elastic constants are read from the stresses, in the ground state's own method and magnetic order. The moduli are Hill's means for a dense polycrystal at 0 K. They say how a perfect crystal gives at first, and nothing of when it yields or breaks. Our DFT code, VASP or ABINIT gives the forces and stresses, and our own scripts fit the constants to them. Outside our DFT code they also relax the atoms, and they correct VASP's stress for its cutoff."}, "notes": ["VASP strained the relaxed crystal, in BEEF-vdW."], "values": {"bulk_modulus_in_GPa": 174, "shear_modulus_in_GPa": 129, "Young's_modulus_in_GPa": 311}, "structure": {"cell": {"a": 3.098, "c": 17.887}, "sites": [["Ti", "2a", 0, 0, 0], ["Ti", "4f", "1/3", "2/3", 0.1323], ["Ge", "2b", 0, 0, 0.25], ["C", "4f", "1/3", "2/3", 0.5716]], "relaxed_in": "BEEF-vdW", "starting_structure": "a calculated one from the Materials Project"}, "notes_on_the_results": {"notes": ["Elastic constants in GPa (atoms relaxed under strains of about 2%, x along a and y in the plane of a and b): C₁₁ = 350, C₁₂ = 88.8, C₁₃ = 91.3, C₃₃ = 325, C₄₄ = 132.", "A polycrystal, by Hill's mean: bulk modulus 174 GPa, shear modulus 129 GPa, Young's modulus 311 GPa, Poisson's ratio 0.20."]}, "run_times": {"this_calculation": ["The learned potential PET-OMat, finite-difference Hessian to precondition DFT's relaxation, 4 runs (12 atoms): 7 s each on 4 vCPUs (AMD EPYC), summing to 28 s.", "VASP, BEEF-vdW relaxation in a fixed cell for the elastic constants, 4 runs (12 atoms, 1,444 k-points, 3 steps): 14 to 42 min each on 16 vCPUs (AMD EPYC), summing to 1.8 h.", "Together these used 28 vCPU-hours."]}}